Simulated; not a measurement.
{"formula": "HoMnO3", "space_group": "P6_3cm", "property": "band gap", "method": {"name": "HSE06, without phonons or spin–orbit coupling", "program": "our DFT code", "known_error": "In our tests on 44 magnetic insulators of 3d metals, HSE06 missed the measured gap, mostly an edge of absorption, by 0.7 eV on average, and was usually too wide."}, "notes": ["Real 4f levels can lie within the gap, and absorb light below it.", "Excitations within a partly filled d shell can absorb light far below this gap.", "The remaining notes are on the crystal's structure and ground state.", "Ho is calculated as trivalent, with its 4f electrons held in the core, so their moment and levels are left out. Its PAW file is pslibrary's, regenerated with an added f projector that was set by agreement with VASP.", "r²SCAN+U can choose the wrong magnetic order, or give one to a crystal that really has none."], "caution": "The crystal's structure or ground state is in some doubt; see the notes after the results.", "values": {"band_gap_eV": 2.62, "gap_type": "direct", "valence_top_at": "Γ", "conduction_bottom_at": "Γ", "least_direct_gap_eV": 2.62, "sizes_of_the_largest_moments_within_atomic_spheres_μB": {"Mn": 3.26}}, "measured": ["Measured: optical gap 1.35 eV (powder, absorption edge).", "Measured: ordered moment 3.5 μB (hexagonal, for Mn, 4.2 K).", "Measured: ordered moment 3.5 μB (hexagonal YMnO3 type, for Mn, neutron diffraction)."], "structure": {"cell": {"a": 6.103, "c": 11.412}, "sites": [["Ho", "2a", 0, 0, 0], ["Ho", "4b", "1/3", "2/3", 0.0455], ["Mn", "6c", 0.3336, 0, 0.2759], ["O", "2a", 0, 0, 0.3001], ["O", "4b", "1/3", "2/3", 0.2553], ["O", "6c", 0.3054, 0, 0.1122], ["O", "6c", 0.3606, 0, 0.4394]], "relaxed_in": "r²SCAN+U (U = 1.7 eV on Mn)", "starting_structure": "a measured one from the Crystallography Open Database"}, "ground_state": {"method": "r²SCAN+U", "program": "our DFT code", "energy_above_hull_meV_per_atom": 0, "band_gap_eV": 1.32, "magnetic_order_without_4f_moments": "ferrimagnetic", "kind_of_order_is_decided_in_this_method": false}, "notes_on_the_results": {"notes": ["Both edges belong to the majority spin.", "The remaining notes are on the crystal's structure and ground state.", "The magnetic order is undecided, since the lowest states are too close to rank with confidence.", "The gap depends on the order: in r²SCAN+U and on the same k-points, another state, with opposed spins and no net moment, has a gap that is 0.06 eV wider."]}, "run_times": {"this_property": ["Our DFT code, HSE06 single point with band energies (30 atoms, 24 k-points, bands at 3 k-points, spin-polarised): 10 min on 16 vCPUs (AMD EPYC)."]}}